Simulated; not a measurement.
{"formula": "ThFe5", "space_group": "P6/mmm", "property": "optical response and colour of a metal", "method": {"name": "r²SCAN", "program": "dft", "known_error": "In our tests on 21 metals, its reflectance near 633 nm missed the measured one by 4 percentage points in the median, but by 19 to 28 in copper, TiN and AuAl₂, and in an earlier test by 38 in VN."}, "notes": ["The spectrum is that of independent particles, without local fields or spin–orbit coupling. The free electrons' damping isn't calculated, but taken as 0.1 eV. The transitions between bands are smeared by 0.1 eV, and their lifetimes, which would smooth peaks and dips, are left out.", "A reflectance is a flat surface's at normal incidence, and the colour is that of its mirror reflection in daylight. They and ε are means over polarisations. The film is free-standing and has that mean ε, and the sunlight is AM1.5G. The sphere is far smaller than the wavelength, and a value for a range is a mean over photon energy.", "These are the figures of the magnetic order that is given, and can change much with that order. The plasma energy and colour can be far off if the moments are false.", "The lowest plasmon is taken as the first energy at which ε₁ rises through zero with an ε₂ under 2, or under 5 if that zero is sharp. The strongest peak of energy loss can lie far higher. Over 8 eV ε₁ often grazes zero, so the plasmon can be many eV wide, and another zero could have counted. Its energy hasn't been tested against measurement.", "The remaining notes are on the crystal's structure and ground state.", "r²SCAN puts the magnetic metals Cr, Fe and Co too low in energy beside many of their compounds, so one that has been made can seem unstable, most of all where that element is among its competing phases.", "r²SCAN can give a metal moments that are too large, or that the real one lacks, and can choose the wrong order."], "values": {"unscreened_plasma_energy_of_free_electrons_eV": 4.15, "least_unscreened_plasma_energy_over_polarisations_eV": 4.09, "polarisation_of_plasmon_and_onset": "none, as they are those of the mean ε", "lowest_plasmon_eV": 9.76, "interband_onset_eV": null, "reflectance_percent": {"450 nm": 55, "550 nm": 60, "633 nm": 58, "650 nm": 59}, "permittivity_at_633_nm": {"ε1": -0.86, "ε2": 26}, "interband_ε2": {"0.5 eV": 54, "0.75 eV": 36, "1 eV": 39, "1.25 eV": 36, "1.5 eV": 31, "2 eV": 26, "3 eV": 16, "5 eV": 8.6}, "plasmonic_quality_−ε1/ε2_at_633_nm": 0.03, "colour_CIELAB": {"L*": 81, "a*": -2, "b*": 4, "C*": 4}, "sunlight_absorbed_by_an_opaque_piece_percent": 39, "daylight_through_a_10_nm_film_percent": 18, "width_of_hyperbolic_range_eV": 0.0, "absorption_of_a_small_sphere_in_water_um2_per_um3": {"400 to 700 nm": 14, "700 to 1350 nm": 4.3}, "mean_interband_ε2_from_800_to_2500_nm": 37}, "structure": {"cell": {"a": 5.097, "c": 4.07}, "sites": [["Th", "1a", 0, 0, 0], ["Fe", "2c", "1/3", "2/3", 0], ["Fe", "3g", 0.5, 0, 0.5]], "relaxed_in": "r²SCAN", "starting_structure": "a measured one from the Crystallography Open Database"}, "ground_state": {"method": "r²SCAN", "program": "dft", "energy_above_hull_meV_per_atom": 17, "magnetic_order": "ferromagnetic"}, "notes_on_the_results": {"notes": ["The free electrons' plasma energy is 4.15 eV (4.2 across c and 4.1 along c). The mean ε₁ first rises through zero at 0.84 eV, but with an ε₂ of 39 that is too damped to count as a plasmon. The lowest zero that is sharp, or has little loss, is the plasmon at 9.76 eV.", "The mean ε₂ of the transitions between bands is already over 1 at 0.3 eV, the lowest energy that is looked at, so no onset is given. A clear window, in which it stays under 1 just above the plasmon, is looked for only where the plasmon lies under 5 eV.", "At 633 nm, depending on the polarisation, it reflects 59% across c and 56% along c, a contrast of 3 points.", "The absorption of a small sphere of it in water has no strong, clear peak between 0.5 and 5 eV, but rises to 62 μm² per μm³ by 5 eV. The sphere's plasmon needs ε₁ near −3.5 and a small ε₂.", "From 1.14 eV to 1.83 eV, ε₁ is negative for one polarisation and positive for another. But to count as hyperbolic it has to be larger in size than ε₂ in both, and no such range is 0.05 eV wide. Within that stretch it comes nearest at 1.44 eV, where ε is 3.8 + 32i across c and −7.3 + 32i along c."]}, "run_times": {"this_property": ["r²SCAN single point with independent-particle optics (6 atoms, 1,200 k-points, 66 empty bands, spin-polarised): 65 min on 4 vCPUs (AMD EPYC)."]}}